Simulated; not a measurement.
{"formula": "Ag4Au3", "space_group": "Immm", "property": "Bader charges", "method": {"name": "r²SCAN, with Bader's analysis of the density", "program": "our DFT code", "known_error": "In our tests on over 100 crystals, our DFT code's and VASP's mean charges of an element differed by 0.01 e in the median, and by about 0.3 e at most, in perchlorates, where our DFT code's match a calculation with all the electrons."}, "notes": ["Sites are numbered by element in the order of the structure's list, and are given only where an element's atoms differ by 0.05 e or more.", "A Bader charge is not an oxidation state: in a salt it's usually smaller, and in an alloy it also counts how the atoms share the space.", "Our own script averages the atoms' charges, and gives any maximum of the density on a bond between two like atoms of a non-metal or metalloid to those atoms.", "Electrons between the atoms, as in an electride, count as an atom's unless the density has a maximum there.", "The values leave out spin–orbit coupling."], "structure": {"cell": {"a": 2.884, "b": 4.152, "c": 20.298}, "sites": [["Ag", "4i", 0, 0, 0.2856], ["Ag", "4i", 0, 0, 0.4285], ["Au", "2a", 0, 0, 0], ["Au", "4i", 0, 0, 0.1434]], "relaxed_in": "r²SCAN", "starting_structure": "a calculated one from the Alexandria database"}, "values": {"mean_charges_e": {"Ag": 0.18, "Au": -0.24}, "charges_of_unlike_sites_e": {"Ag1": 0.15, "Ag2": 0.22}, "mean_basin_volumes_Å3": {"Ag": 16.0, "Au": 19.2}}, "ground_state": {"method": "r²SCAN", "program": "our DFT code", "energy_above_hull_meV_per_atom": 0, "magnetic_order": "none"}, "run_times": {"this_property": ["Our DFT code, r²SCAN single point with Bader charges (7 atoms, 784 k-points): 22 s on 4 vCPUs (AMD EPYC)."]}}